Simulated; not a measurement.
{"formula": "K4GeSiSe6", "space_group": "P1", "property": "orbital make-up of the electronic states", "method": {"name": "r²SCAN+rVV10, with Löwdin's projections of the states", "program": "our DFT code", "known_error": "In our tests on 61 crystals, our DFT code and VASP agreed within 0.05 eV on a centre and 1 point on a share nine times in ten, but another choice of orbitals often changes a share by 10 to 60% of itself, and typically moves a centre by 0.1 eV, or by 0.3 for an early metal's d and 0.7 for a metal's p."}, "notes": ["Our DFT code projects the states on free atoms' orbitals, made orthogonal by Löwdin's method, and our own script averages over energy, so counts and shares are approximate.", "A shell's centre is the mean energy of the middle 80% of its filled states, over all its element's atoms, and its marks are the means around their 10% and 90% points. Its count includes its share of the bonds, so a formally empty shell has one too.", "Energies are from the valence-band top, and states are counted down to −17 eV. A shell may have gaps between its marks, so its centre is a mean and needn't be a level. Weight in a distant band can pull a mark far out, and the centre too.", "The shares of the highest filled and the lowest empty state are means over any states that are degenerate with them. Those within 0.3 eV can differ, since a flatter band nearby can outweigh that state.", "The rest of the states lies in shells that aren't named, such as most elements' outer s, or in no orbital, as between the atoms. Most metals' empty p shells aren't projected on, so their neighbours' counts and shares take in part of that weight.", "These states are calculated without spin–orbit coupling, which would split Se 4p.", "The remaining notes are on the crystal's structure and ground state.", "The gap in r²SCAN+rVV10 is typically 20 to 30% too narrow, by our tests."], "values": {"filled_shells": {"K 3p": {"electrons_per_atom": 6.0, "centre_eV": -13.05, "lower_mark_eV": -13.2, "upper_mark_eV": -12.8}, "Ge 4s": {"electrons_per_atom": 1.3, "centre_eV": -9.2, "lower_mark_eV": -14.0, "upper_mark_eV": -6.8}, "Ge 4p": {"electrons_per_atom": 2.3, "centre_eV": null, "lower_mark_eV": null, "upper_mark_eV": -2.2}, "Si 3p": {"electrons_per_atom": 2.3, "centre_eV": null, "lower_mark_eV": null, "upper_mark_eV": -2.3}, "Se 4p": {"electrons_per_atom": 4.8, "centre_eV": -1.49, "lower_mark_eV": -4.5, "upper_mark_eV": -0.2}}, "shares_within_0.3_eV_of_the_valence_band_top_percent": {"Se 4p": 97, "the rest": 2}, "shares_within_0.3_eV_of_the_conduction_band_bottom_percent": {"Se 4p": 48, "Ge 4s": 24, "Si 3p": 5, "Ge 4p": 4, "the rest": 19}, "shares_of_the_highest_filled_state_percent": {"Se 4p": 98, "the rest": 2}, "shares_of_the_lowest_empty_state_percent": {"Se 4p": 43, "Ge 4s": 23, "Ge 4p": 6, "Si 3p": 5, "the rest": 24}}, "structure": {"cell": {"a": 6.819, "b": 7.346, "c": 8.466, "alpha": 74.27, "beta": 71.91, "gamma": 66.48}, "sites": [["K", "1a", 0, 0, 0], ["K", "1a", 0.1943, 0.403, 0.2429], ["K", "1a", 0.4533, 0.7396, 0.4342], ["K", "1a", 0.7467, 0.6573, 0.8069], ["Ge", "1a", 0.4615, 0.2578, 0.8069], ["Si", "1a", 0.737, 0.1409, 0.4359], ["Se", "1a", 0.2574, 0.5869, 0.8374], ["Se", "1a", 0.383, 0.1537, 0.589], ["Se", "1a", 0.4722, 0.0112, 0.0419], ["Se", "1a", 0.7269, 0.378, 0.207], ["Se", "1a", 0.8265, 0.2395, 0.6412], ["Se", "1a", 0.9377, 0.8239, 0.4034]], "relaxed_in": "r²SCAN+rVV10", "starting_structure": "a calculated one from the Open Quantum Materials Database"}, "ground_state": {"method": "r²SCAN+rVV10", "program": "our DFT code", "energy_above_hull_meV_per_atom": 1, "magnetic_order": "none"}, "notes_on_the_results": {"notes": ["Part of Ge 4p lies far down, among the s bands, which pull its lower mark down to −12.3 eV, and can pull its centre too, which comes out at −5.13 eV, so neither is given as a value.", "Part of Si 3p lies far down, among the s bands, which pull its lower mark down to −12.4 eV, and can pull its centre too, which comes out at −5.44 eV, so neither is given as a value.", "The highest energy at which K 3p holds most of the states is −12.91 eV, and the next band begins 0.40 eV above that."]}, "run_times": {"this_property": ["Our DFT code, r²SCAN+rVV10 single point with density of states (12 atoms, 4×4×4 k-mesh, 567-point k-mesh for the density of states): 2.7 min on 16 vCPUs (Intel Xeon)."]}}